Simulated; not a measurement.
{"step": "H2* → 2 H*", "covered_by": "F*, 12 in the cell, or 10.8 a nm²", "face": "Mo(321)", "about": "Part of a network of reactions for the thermal atomic layer deposition of Mo on itself. The slab was cut from the crystal at rev-vdW-DF2's lattice (a = 3.149 Å), and is 8.2 Å thick, with its lowest 45% of atoms held. It has narrow (110) terraces, between close-packed steps. In rev-vdW-DF2's tests of this slab with Cl, CO and an adatom, a finer k-mesh than the energies' moved an energy of adsorption by up to 0.02 eV (0.9%), a wider cell (where the site was the same) by 0.010 eV (0.5%), and more held layers by 0.007 eV (0.4%), where the percentages are of those energies' mean size.", "method": "Plane-wave PAW DFT in our DFT code. rev-vdW-DF2 made the structures and vibrations, from starts that learned potentials proposed, and r²SCAN+rVV10, optB88-vdW and RPBE are single points on those structures. optB88-vdW is close kin to rev-vdW-DF2, so their agreement shows little. RPBE has no dispersion, so it binds large fragments too weakly, to the slab and to each other. A star marks what is adsorbed. Energies are electronic, with no zero-point energy unless they say so. PET-MAD ran with D3 dispersion. The slab is Mo66, with its lowest 30 atoms held, in a cell of 1.11 nm² by 25 Å, with a dipole correction. Its k-mesh is 2×2 shifted for structures and 3×3 for energies, which are extrapolated from a Gaussian smearing of 0.2 eV. Each energy had a search for lower electronic states. rev-vdW-DF2's also tested for a magnet, and the other methods have spin only where it found one. In a bond or a structure the slab's atoms are marked (s) and the layer's (l), and z is from the slab's highest atom under the layer alone. Atoms count as bonded within 1.22 times the sum of their covalent radii plus 0.1 Å, and hollows of different stacking aren't told apart. Wavenumbers are with the slab held still, so by the reduced mass the stretch of a bond to one of its atoms is too low, by up to about half where that atom is much the lighter. The layer is held still too, so the stretch of a heavy atom's bond to one of its light atoms can be several times too low. The layer's copies are spectators, and whatever the equation names is added to them. Every structure has that same count, which stay whole on the slab but are arranged anew, and its energy is taken against the layer alone, as its own search arranged it, which needn't be the lowest way. What is added can squeeze the spectators into the rest of a small cell, which can cost more than on a wide face at this coverage. Only a metal atom that is added, bare or in a complex, may bond to spectators, and not if one of its ligands is their like. Any other bond to one counts as another species, and so as another step. Whether such a layer would form, or last at a process's temperature, isn't tested here. Each reactant and product is at its lowest found, in a cell of its own with the whole layer. But H2* was sought by landing the free molecule, so a lower form may lie behind a barrier. A path may pass through such a form, and the values still count from the given one.", "the_layer_alone_in_rev-vdW-DF2": {"copies_by_their_bonds": {"F to 2 Mo": 6, "F to 3 Mo": 6}}, "search": "The learned potential PET-MAD began 18 scans and 40 guesses with the bonds half made, tried tops in 96 further arrangements of the spectators, and refined the lowest. DFT tried 3 of its lowest paths, and a lower one may exist. Moves between sites, of the spectators too, are taken to be faster than the step.", "known_errors": ["Against 15 barriers of small molecules on Ru, Rh, Ir and NiAl, derived from measurements (three are those of functionals that match molecular beams, one of them RPBE), the mean absolute error was 0.41 eV (46% of the mean size) in rev-vdW-DF2, 0.50 (55%) in r²SCAN+rVV10, 0.35 (39%) in optB88-vdW and 0.16 (18%) in RPBE. On average rev-vdW-DF2 put the 7 from the gas 0.56 eV (77%) too low, the 5 splittings on the surface 0.29 eV (31%) too low and the 3 recombinations 0.28 eV (22%) too high. In rev-vdW-DF2, 29 differences between them of over 0.2 eV (0.87 on average) were 58% off, and 86% had the right sign. So rev-vdW-DF2 missed our pass mark (0.2 eV and 25%, with differences under 50% off and 85% right in sign). RPBE met it. Trends between faces are barely tested. No measured case had a halogen, a precursor or a large ligand, or was on Mo or a silicide.", "That check is of clean faces. Among spectators only two values were checked, water's binding among O on Ru and CO's barrier to burning among O on Rh (with 0.44 of a layer, against the measured 0.5), and the mean absolute error was 0.18 eV (20% of the mean size) in rev-vdW-DF2, 0.33 (37%) in r²SCAN+rVV10, 0.18 (21%) in optB88-vdW and 0.27 (30%) in RPBE. These are too few for a pass.", "A lower arrangement may exist. A fragment that is no step's reactant has seldom had such a start.", "Of 161 random states and tops on covered faces, a search twice as long from another seed found one lower by over 0.1 eV for 29 (18%), by 1.12 eV at most, and only a higher one for 25. It found one for 1 of the 2 that had none.", "In 14 random cases with no spin in the narrower cells, VASP's r²SCAN+rVV10 gave the saddles' heights over their two ends within 0.008 eV of this program's on average (1.0% of their mean size), and 0.04 eV at worst."], "outcome": "The top is a saddle that was converged on DFT's forces, with a negative curvature along its mode. DFT relaxations from its two sides gave the structures before and after it. Those could stop at 0.05 eV/Å, so either may be a shelf and no true minimum.", "top_above_the_reactants_eV": {"covered": {"rev-vdW-DF2": 0.42, "r²SCAN+rVV10": 0.33, "optB88-vdW": 0.53, "RPBE": 0.6, "range": "0.27 eV, 57% of their mean size (0.20 eV without RPBE)"}, "clean": {"rev-vdW-DF2": 0.04, "r²SCAN+rVV10": 0.01, "optB88-vdW": 0.05, "RPBE": 0.03}}, "top_above_the_free_molecule_eV": {"covered": {"rev-vdW-DF2": 0.34, "r²SCAN+rVV10": 0.24, "optB88-vdW": 0.43, "RPBE": 0.62, "range": "0.38 eV, 93% of their mean size (0.19 eV without RPBE)", "signs": "agree"}, "clean": {"rev-vdW-DF2": -0.4, "r²SCAN+rVV10": -0.56, "optB88-vdW": -0.35, "RPBE": -0.24}}, "top_above_the_products_eV": {"covered": {"rev-vdW-DF2": 0.88, "r²SCAN+rVV10": 0.94, "optB88-vdW": 0.85, "RPBE": 0.86, "range": "0.09 eV, 10% of their mean size (0.09 eV without RPBE)"}, "clean": {"rev-vdW-DF2": 1.13, "r²SCAN+rVV10": 1.23, "optB88-vdW": 1.15, "RPBE": 1.13}}, "reaction_energy_eV": {"covered": {"rev-vdW-DF2": -0.46, "r²SCAN+rVV10": -0.61, "optB88-vdW": -0.31, "RPBE": -0.25, "range": "0.36 eV, 88% of their mean size (0.30 eV without RPBE)", "signs": "agree"}, "clean": {"rev-vdW-DF2": -1.09, "r²SCAN+rVV10": -1.22, "optB88-vdW": -1.1, "RPBE": -1.1}}, "rise_of_the_top_from_the_clean_face_eV": {"rev-vdW-DF2": 0.75, "r²SCAN+rVV10": 0.81, "optB88-vdW": 0.78, "RPBE": 0.86, "range": "0.11 eV, 14% of their mean size (0.06 eV without RPBE)", "signs": "agree"}, "entrance": {"about": "A rough estimate of what it costs to get through the layer. PET-MAD pressed the molecule through the layer onto the slab and lifted it off in several ways, and DFT relaxed only the highest point of the lowest one or two, with the height of its centre held and springs that keep its bonds from stretching far, which can raise it. A point whose layer then moved by over 0.8 Å is passed over, so the easiest way in may be lower. It lay 2.1 Å from the slab. That is no saddle, it includes any rearranging of the layer, and the factor has no entropy. The layer moved by up to 0.4 Å in that relaxation, so a point further in may lie higher.", "above_the_free_molecule_eV": {"r²SCAN+rVV10": 0.36, "optB88-vdW": 0.48, "RPBE": 0.8, "signs": "agree"}, "°C": [200, 300, 400], "log10_Boltzmann_factor": {"rev-vdW-DF2": [-4.6, -3.8, -3.3], "r²SCAN+rVV10": [-3.8, -3.2, -2.7], "optB88-vdW": [-5.1, -4.2, -3.6], "RPBE": [-8.5, -7.0, -6.0], "range": [4.7, 3.8, 3.3], "range_without_RPBE": [1.3, 1.0, 0.9]}}, "rates": {"about": "By transition-state theory, at kT/h over the highest in free energy of the top and the two sides, with no tunnelling, diffusion or count of equivalent paths. Where two fragments meet, a constant is per site, and is to be multiplied by both coverages. The adsorbate's atoms vibrate harmonically on a rigid slab, with imaginary modes and those under 50 cm⁻¹ raised to that, which understates the entropy of what is loosely bound. They leave out the layer's own vibrations and the entropy of its arrangements.", "°C": [200, 300, 400], "forward": {"rev-vdW-DF2_zero_point_change_to_the_top_eV": -0.01, "rev-vdW-DF2_prefactor_over_the_top_at_300_°C_per_s": "4.5e+10", "log10_rate_constant_per_s": {"rev-vdW-DF2": [6.4, 7.0, 7.5], "r²SCAN+rVV10": [7.4, 7.8, 8.1], "optB88-vdW": [5.2, 6.0, 6.6], "RPBE": [4.4, 5.4, 6.1], "range": [3.0, 2.4, 2.0], "range_without_RPBE": [2.2, 1.8, 1.5]}}, "backward": {"rev-vdW-DF2_zero_point_change_to_the_top_eV": -0.06, "rev-vdW-DF2_prefactor_over_the_top_at_300_°C_per_s": "1.7e+13", "log10_rate_constant_per_s": {"rev-vdW-DF2": [4.4, 6.1, 7.2], "r²SCAN+rVV10": [3.8, 5.6, 6.8], "optB88-vdW": [4.8, 6.3, 7.4], "RPBE": [4.7, 6.2, 7.4], "range": [1.0, 0.7, 0.6], "range_without_RPBE": [1.0, 0.7, 0.6]}}, "from_the_gas": {"about": "Of an ideal gas that is trapped at every collision, and then either leaves or takes this step, on 15 sites a nm². It assumes a free way to where the path begins, which may be a ready hole in the layer, so the real chance may be orders of magnitude lower, as by the entrance's factor.", "collisions_per_site_and_s_at_10_Pa": [57000.0, 52000.0, 48000.0], "log10_chance_per_collision_if_the_way_in_is_free": {"rev-vdW-DF2": [-5.5, -4.8, -4.3], "r²SCAN+rVV10": [-4.4, -4.0, -3.6], "optB88-vdW": [-6.4, -5.6, -5.0], "RPBE": [-8.4, -7.3, -6.4], "range": [4.0, 3.3, 2.8], "range_without_RPBE": [2.0, 1.6, 1.4]}}}, "in_rev-vdW-DF2": {"apart": {"H2*": "it lies clear of the slab", "H*": "H to 3 Mo"}, "along_the_path": {"before": {"eV_against_the_top_on_the_structures_mesh": -0.13, "parting_H1–H2_Å": 0.83, "bonded": "H to 1 Mo (×2)"}, "top": {"eV_against_the_top_on_the_structures_mesh": 0.0, "parting_H1–H2_Å": 0.99, "bonded": "H to 1 Mo (×2)"}, "after": {"eV_against_the_top_on_the_structures_mesh": -0.67, "parting_H1–H2_Å": 2.01, "bonded": "H to 3 Mo (×2)"}}, "at_the_top": {"bonds_to_the_slab_Å": {"H1–Mo(s)": [1.84], "H2–Mo(s)": [1.87]}, "own_bonds_Å": {"H1–H2": 0.99}, "bader_charge_e": -0.24, "bader_charges_e": {"H1": -0.12, "H2": -0.12}, "work_function_eV": {"the_layer_alone": 5.55, "with_it": 5.75}, "wavenumbers_cm-1": "425i 418 537 662 1575 1685", "to_the_nearest_spectators_Å": ["H2–F(l) 2.52", "H2–F(l) 2.93", "H2–F(l) 3.17"], "structure_Å": "H1 0.00 0.00 0.84; H2 -0.41 -0.71 0.28; Mo(s) -0.25 0.81 -0.79; F(l) -2.30 0.97 0.27; F(l) 1.81 -2.62 0.30; F(l) -2.06 -3.11 1.54"}}, "notes": ["H2* is bound differently on the clean face (H to 1 Mo (×2)), so the two faces' values are of unlike states."], "doubts": ["Some of these results are doubtful; see the notes after them."], "notes_on_the_results": {"doubts": ["On PET-MAD 8 of 40 starts of H2* on the clean face broke up, so it may split as it lands. Its state is only the lowest that stayed whole."]}, "run_times": ["a search for a fragment's layers with the learned potential PET-MAD (92 atoms): 2,393 s on 16 vCPUs (AMD EPYC).", "anneals by molecular dynamics, and relaxations with a learned potential, and not DFT (78 atoms): 131 s on one shared H100.", "relaxations with a learned potential, and not DFT (78 atoms): 2 s on one shared H100.", "rev-vdW-DF2 relaxation of a slab in our DFT code, 4 runs (78 atoms): 88 to 220 s each on 16 vCPUs (AMD EPYC).", "rev-vdW-DF2 single point on a slab in our DFT code, with a search for lower electronic states, 3 runs (78 to 80 atoms): 23 to 538 s each on 16 vCPUs (AMD EPYC).", "a search for a fragment's poses with the learned potential PET-MAD (68 atoms): 191 s on 16 vCPUs (AMD EPYC).", "a search for a step's saddles with the learned potential PET-MAD, 2 runs (68 to 80 atoms): 224 to 971 s each on 16 vCPUs (AMD EPYC).", "a search for a fragment's poses among spectators with the learned potential PET-MAD (80 atoms): 392 s on 16 vCPUs (AMD EPYC).", "rev-vdW-DF2 search for a saddle and its ends in our DFT code, with the learned potential PET-MAD choosing the steps (80 atoms): 1,021 s on 16 vCPUs (AMD EPYC).", "r²SCAN+rVV10 single point on a slab in our DFT code, with a search for lower electronic states, 2 runs (78 to 80 atoms): 184 to 198 s each on 16 vCPUs (AMD EPYC).", "optB88-vdW single point on a slab in our DFT code, with a search for lower electronic states, 2 runs (78 to 80 atoms): 63 to 85 s each on 16 vCPUs (AMD EPYC).", "RPBE single point on a slab in our DFT code, with a search for lower electronic states, 2 runs (78 to 80 atoms): 38 to 56 s each on 16 vCPUs (AMD EPYC).", "rev-vdW-DF2 force constants of an adsorbate by finite differences in our DFT code (80 atoms): 222 s on 16 vCPUs (AMD EPYC)."]}